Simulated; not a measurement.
{"formula": "Ca2LaNbO6", "space_group": "R3", "property": "infrared spectrum", "method": {"name": "r²SCAN, from the harmonic vibrations at Γ and the Born charges", "program": "dft", "known_error": "In our tests of r²SCAN on 200 measured infrared and Raman lines of 41 crystals, half of the frequencies were within 1.6% and nine in ten within 7%, soft ones worst, but no intensity was compared with a measurement."}, "notes": ["By symmetry, the optical modes are 9A + 9E, seen in both Raman and infrared spectra.", "Only a few kinds of bond are examined in naming a mode's motion, so it may also stretch others.", "The lines are at their harmonic, transverse frequencies. Stability away from Γ wasn't calculated. Intensities are areas, averaged over directions and for a mole of the formula as it's written. A relative one has the largest as 100. Brackets give the direction of the field that is absorbed. Only the main shares of the kinetic energy are given.", "The remaining notes are on the crystal's structure and ground state.", "The crystal lies 60 meV per atom above another structure of this formula, one built by analogy with a form of Ca₂NdNbO₆, in space group Pc.", "In a wide-gap oxide of Ti, V, Nb, Ta, Mo or W, the gap in r²SCAN is typically 0 to 15% below the measured edge of absorption, by our tests."], "structure": {"cell": {"a": 5.771, "c": 14.967}, "sites": [["Ca", "3a", 0, 0, 0], ["Ca", "3a", 0, 0, 0.4956], ["La", "3a", 0, 0, 0.2241], ["Nb", "3a", 0, 0, 0.71], ["O", "9b", 0.0163, 0.3926, 0.4383], ["O", "9b", 0.066, 0.6712, 0.2839]], "relaxed_in": "r²SCAN", "starting_structure": "a calculated one from the Alexandria database"}, "values": {"infrared_active_lines": 18, "strongest_line_cm-1": 332, "its_intensity_km_per_mol": 2957, "total_intensity_km_per_mol": 11586, "highest_polar_longitudinal_frequency_cm-1": 728, "lines": [{"frequency_cm-1": 132, "symmetry": "A (∥ c)", "relative_intensity": 9, "raman_active": true, "kinetic_energy": "La 54%, O 23%"}, {"frequency_cm-1": 158, "symmetry": "E (⊥ c)", "relative_intensity": 24, "raman_active": true, "kinetic_energy": "La 55%, O 26%"}, {"frequency_cm-1": 201, "symmetry": "A (∥ c)", "relative_intensity": 5, "raman_active": true, "kinetic_energy": "Ca 76%"}, {"frequency_cm-1": 218, "symmetry": "E (⊥ c)", "relative_intensity": 5, "raman_active": true, "kinetic_energy": "Ca 64%, O 23%"}, {"frequency_cm-1": 231, "symmetry": "E (⊥ c)", "relative_intensity": 1, "raman_active": true, "kinetic_energy": "O 54%, Ca 38%"}, {"frequency_cm-1": 231, "symmetry": "A (∥ c)", "relative_intensity": 29, "raman_active": true, "kinetic_energy": "Ca 69%, O 30%"}, {"frequency_cm-1": 261, "symmetry": "E (⊥ c)", "relative_intensity": 23, "raman_active": true, "kinetic_energy": "O 69%, Ca 24%", "motion": "bends NbO₆ groups"}, {"frequency_cm-1": 282, "symmetry": "A (∥ c)", "relative_intensity": 0, "raman_active": true, "kinetic_energy": "O 89%", "motion": "bends NbO₆ groups"}, {"frequency_cm-1": 292, "symmetry": "E (⊥ c)", "relative_intensity": 46, "raman_active": true, "kinetic_energy": "O 44%, Nb 27%, Ca 27%"}, {"frequency_cm-1": 332, "symmetry": "E (⊥ c)", "relative_intensity": 100, "raman_active": true, "kinetic_energy": "O 78%, Ca 19%"}, {"frequency_cm-1": 339, "symmetry": "A (∥ c)", "relative_intensity": 27, "raman_active": true, "kinetic_energy": "Nb 45%, O 38%"}, {"frequency_cm-1": 345, "symmetry": "A (∥ c)", "relative_intensity": 6, "raman_active": true, "kinetic_energy": "O 96%"}, {"frequency_cm-1": 402, "symmetry": "E (⊥ c)", "relative_intensity": 26, "raman_active": true, "kinetic_energy": "O 97%", "motion": "bends NbO₆ groups"}, {"frequency_cm-1": 456, "symmetry": "A (∥ c)", "relative_intensity": 33, "raman_active": true, "kinetic_energy": "O 97%"}, {"frequency_cm-1": 471, "symmetry": "E (⊥ c)", "relative_intensity": 8, "raman_active": true, "kinetic_energy": "O 96%", "motion": "bends NbO₆ groups"}, {"frequency_cm-1": 500, "symmetry": "A (∥ c)", "relative_intensity": 7, "raman_active": true, "kinetic_energy": "O 99%", "motion": "bends NbO₆ groups"}, {"frequency_cm-1": 518, "symmetry": "E (⊥ c)", "relative_intensity": 42, "raman_active": true, "kinetic_energy": "O 90%", "motion": "stretches Nb–O antisymmetrically"}, {"frequency_cm-1": 723, "symmetry": "A (∥ c)", "relative_intensity": 0, "raman_active": true, "kinetic_energy": "O 100%", "motion": "stretches Nb–O symmetrically"}]}, "ground_state": {"method": "r²SCAN", "program": "dft", "energy_above_hull_meV_per_atom": 60, "magnetic_order": "none"}, "notes_on_the_results": {"notes": ["The Born charges, as means over directions and each element's atoms, are 2.41 for Ca, 4.51 for La, 6.32 for Nb and −2.61 for O. A line's dipole needn't follow from the mean Born charges, since their principal values run from −4.37 to −1.53 for O."]}, "run_times": {"this_property": ["r²SCAN DFPT Γ-point phonons, permittivity and Born charges with their ground state (10 atoms, 4×4×4 k-mesh, further k-points of its own for the field's response): 19 s on 16 vCPUs (AMD EPYC)."]}}